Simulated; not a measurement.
{"formula": "Mg2ZrRh2", "space_group": "Cmmm", "property": "orbital make-up of the electronic states", "method": {"name": "r²SCAN, with Löwdin's projections of the states", "program": "our DFT code", "known_error": "In our tests on 61 crystals, our DFT code and VASP agreed within 0.05 eV on a centre and 1 point on a share nine times in ten, but another choice of orbitals often changes a share by 10 to 60% of itself, and typically moves a centre by 0.1 eV, or by 0.3 for an early metal's d and 0.7 for a metal's p."}, "notes": ["Our DFT code projects the states on free atoms' orbitals, made orthogonal by Löwdin's method, and our own script averages over energy, so counts and shares are approximate.", "A shell's centre is the mean energy of the middle 80% of its filled states, over all its element's atoms, and its marks are the means around their 10% and 90% points. Its count includes its share of the bonds, so a formally empty shell has one too.", "Energies are from the Fermi level, and states are counted down to −12 eV, or −17 for Zr 4d. A shell may have gaps between its marks, so its centre is a mean and needn't be a level. Weight in a distant band can pull a mark far out, and the centre too.", "Densities of states are of both spins, and are converged to about 5%, except beside narrow peaks and in dips. Those at the Fermi level are averaged over about 0.1 eV, so beside a steep edge they take in its tail."], "caution": "Some of these results are doubtful; see the notes after them.", "structure": {"cell": {"a": 3.202, "b": 18.403, "c": 3.166}, "sites": [["Mg", "4i", 0, 0.1735, 0], ["Zr", "2a", 0, 0, 0], ["Rh", "4j", 0, 0.4134, 0.5]], "relaxed_in": "r²SCAN", "starting_structure": "a calculated one from the Alexandria database"}, "values": {"filled_shells": {"Zr 4d": {"electrons_per_atom": 2.9, "centre_eV": -3.16, "lower_mark_eV": -4.6, "upper_mark_eV": -0.8}, "Rh 4d": {"electrons_per_atom": 8.6, "centre_eV": -2.83, "lower_mark_eV": -4.2, "upper_mark_eV": -1.5}}, "states_at_the_fermi_level_per_eV_per_atom": 0.42, "mean_states_per_eV_per_atom_in_ranges_from_the_fermi_level": {"−1.5 to 0 eV": 0.42, "−0.3 to 0 eV": 0.39, "0 to 0.3 eV": 0.39, "0 to 1.5 eV": 0.63}, "shares_at_the_fermi_level_percent": {"Rh 4d": 40, "Zr 4d": 18, "the rest": 42}, "states_at_the_fermi_level_per_eV_per_atom_of_its_element": {"Zr 4d": 0.38, "Rh 4d": 0.42}}, "ground_state": {"method": "r²SCAN", "program": "our DFT code", "energy_above_hull_meV_per_atom": 92, "magnetic_order": "none"}, "notes_on_the_results": {"notes": ["Within 1.5 eV of the Fermi level the density of states, per eV and atom and averaged over about 0.1 eV, is highest (0.87) at +1.05 eV. Within 1.5 eV of the Fermi level it is lowest (0.29) at −0.70 eV.", "The rest of the states lies in shells that aren't named, such as most elements' outer s, or in no orbital, as between the atoms. At the Fermi level it is so large that the named shells are a poor description. Most metals' empty p shells aren't projected on, so their neighbours' counts and shares take in part of that weight."]}, "run_times": {"this_property": ["Our DFT code, r²SCAN single point with density of states (5 atoms, 11×11×11 k-mesh, 21×21×21 k-mesh for the density of states): 20 s on 16 vCPUs (AMD EPYC)."]}}